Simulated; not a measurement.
{"material": "amorphous SiO₂/largely crystalline HfO₂ with an oxide layer of 75% Sr and 25% Mo", "family": "dipole layers between amorphous silica and largely crystalline hafnia", "design": {"dopant": "Sr", "codopant": "Mo", "share": 25}, "added_cations_1e14_per_cm2": {"Mo": 1.81, "Sr": 5.44}, "method": "Learned potentials made this structure. NEP89 quenched the two films, and PET-MAD relaxed them, and then, with every mass set to 25 u, melted the middle of the stack at 5000 K, held it at 3200 K for 4.5 ps, cooled it to 1400 K in 9 ps and then to 100 K, and relaxed it. r²SCAN at 500 eV (PAW, Γ point, dipole correction) then relaxed it for up to 12 steps, towards 0.12 eV/Å. Atoms tagged 0 stayed where the potentials put them, and those tagged 2 moved as one body. The undoped stacks' and crystalline oxides' values were calculated beforehand in the DFT code, with the same PAW files. A threshold shift is the vacuum step of a blank, which is the same stack with a layer of HfO₂, less this stack's.", "check_against_measurements": "This method missed its check: for six elements, differences between mean shifts were 0.32 V off, where 0.25 was allowed and predicting no change gives 0.44. That supports a large change's direction, and not its size. The other quantities are unchecked. No measured shift was compared for Mo. Measured with Sr alone, in other stacks: the most negative of five caps of unknown dose (Kirsch et al., Applied Physics Letters, 2008), whose shifts were 0.25 to 0.6 V in size (Sivasubramani et al., VLSI Symposium 2007).", "limits": "There is no silicon channel, gate metal or fixed charge, and the layer was put at the interface by hand. The potentials have no explicit long-range electrostatics. PET-MAD's energies favour large dipoles more than r²SCAN's do, so it probably exaggerates differences between layers. The slab's free faces can set its gap. The melt's height is fixed by an assumed volume for each oxide, which the added thickness mostly repeats.", "note": "This is one small glass. Its step scatters from glass to glass by 0.6 to 1.2 V, depending on the layer, so only the mean of many is a prediction. A state's shares are as the DFT code divides it among the atoms, and another division would give other shares.", "zero_of_the_shifts": "The blank only adds HfO₂ to HfO₂, which should shift nothing, yet its vacuum step lies 0.26 ± 0.05 V from that of the stack with no layer, for an unknown cause. So the zero of these shifts is unsure by about that much, and those from the blank were mostly more negative than the measured ones.", "threshold_shift_of_all_cells_V": {"mean": -0.851, "standard_error": 0.081, "cells": 127, "mean_from_the_stack_with_no_layer": -0.588}, "r2SCAN": {"vacuum_step_hafnia_less_silica_eV": -0.713, "slab_gap_eV": 1.784, "highest_filled_state_shares": {"Si": 0.0, "O": 0.95, "Hf": 0.05, "Sr": 0.0, "Mo": 0.0}, "lowest_empty_state_shares": {"Si": 0.0, "O": 0.37, "Hf": 0.03, "Sr": 0.01, "Mo": 0.59}, "threshold_shift_V": -1.37, "largest_force_left_eV_per_angstrom": 0.119, "dopants": {"Mo": {"effective_coordination_number": 4.39, "oxygen_bond_angstrom": 1.822, "share_of_its_oxygens_on_Si": 0.22, "share_of_its_oxygens_on_Hf": 0.56}, "Sr": {"effective_coordination_number": 5.02, "oxygen_bond_angstrom": 2.529, "share_of_its_oxygens_on_Si": 0.39, "share_of_its_oxygens_on_Hf": 0.57}}, "Si_O_Si_bridges": 44, "oxygens_on_one_Si": 8, "O_O_bonds": 0}, "structure_from_the_learned_potentials": {"cell_angstrom": [10.5, 10.5, 29.0], "elements": "Si Si Si O O Si O Si O O O O O Si O Si O Si O O O Si O O Si O O O O O Si Si Si O Si Si O Si O O O O Si O Si O O O O O Si Si O O O Si Si O O O Si O O Si O O O O O O O O Hf O O O Hf O O O O O O O O O O O Hf Hf O O O O Hf O Hf Hf Hf Hf Hf O O O O Hf O Hf O Hf Hf O O O O Hf O O Hf O Hf Hf Hf O O Hf Hf O Hf Hf O O O O Hf O O O O O O O O O O Sr Sr Mo O O O Sr O O Mo Sr O Sr O O Sr O O O", "tags": "10000010011110101010001000001111110011000001101000111111111011110110100012221221221222211111122111212121121212221121112221122111221221211122122111111111111111111111", "positions_angstrom": [[3.247, 6.752, 11.658], [4.351, 6.326, 8.61], [2.448, 8.462, 7.761], [2.838, 4.144, 5.921], [7.627, 9.33, 5.063], [5.653, 1.527, 7.51], [5.155, 0.728, 8.807], [7.677, 0.293, 5.757], [6.146, 0.677, 6.191], [0.242, 6.255, 14.092], [7.861, 7.578, 11.886], [3.838, 6.478, 10.184], [3.164, 8.247, 12.195], [7.079, 5.138, 5.863], [8.045, 7.71, 16.934], [1.261, 4.443, 6.17], [2.414, 4.034, 9.975], [0.442, 7.311, 6.111], [4.079, 10.071, 10.744], [1.574, 8.473, 6.377], [0.241, 3.421, 5.369], [9.214, 2.897, 5.686], [9.692, 5.745, 11.746], [8.537, 1.519, 5.026], [8.112, 7.9, 5.693], [5.745, 7.101, 8.451], [7.882, 7.853, 7.314], [10.353, 6.924, 7.562], [10.366, 3.461, 10.073], [0.117, 1.265, 11.599], [0.171, 7.392, 9.086], [9.634, 2.149, 10.681], [8.147, 6.09, 11.344], [0.671, 6.002, 9.743], [7.291, 6.694, 8.303], [4.309, 4.074, 6.599], [5.654, 4.09, 17.24], [9.008, 8.697, 11.404], [3.362, 9.729, 8.109], [4.557, 2.524, 6.911], [8.149, 4.062, 5.301], [8.451, 0.153, 7.175], [8.473, 1.536, 8.044], [8.342, 10.093, 11.529], [3.696, 0.245, 9.326], [7.405, 5.312, 7.455], [1.439, 8.404, 9.034], [3.285, 7.091, 7.675], [7.002, 2.208, 8.113], [9.685, 7.836, 5.259], [3.64, 9.786, 12.31], [0.258, 6.682, 12.561], [9.519, 8.19, 9.888], [1.791, 6.136, 12.081], [9.082, 3.362, 13.816], [7.786, 3.512, 12.774], [1.331, 1.389, 12.653], [9.088, 1.237, 9.48], [2.255, 2.638, 12.111], [4.376, 4.826, 8.034], [3.117, 2.725, 10.651], [7.848, 6.148, 9.74], [4.646, 2.669, 10.925], [0.964, 4.45, 9.391], [0.984, 4.418, 7.79], [2.658, 1.445, 9.646], [2.282, 0.092, 12.728], [9.368, 2.627, 7.284], [8.283, 2.614, 11.487], [7.318, 6.586, 5.128], [1.026, 5.926, 5.533], [5.529, 4.662, 5.673], [4.21, 9.905, 19.678], [3.832, 6.451, 22.151], [6.319, 1.204, 23.91], [3.832, 9.95, 22.153], [9.476, 4.566, 18.488], [6.361, 6.451, 21.953], [1.114, 6.447, 21.974], [8.804, 4.925, 16.602], [6.318, 4.702, 23.907], [3.519, 1.197, 23.971], [10.376, 4.915, 20.302], [8.759, 8.198, 23.973], [1.073, 4.697, 23.93], [6.319, 8.207, 23.903], [9.088, 2.944, 22.159], [3.341, 2.966, 18.406], [1.074, 9.817, 19.893], [9.543, 1.245, 18.384], [5.009, 1.035, 20.336], [8.095, 10.405, 18.347], [5.148, 4.873, 20.196], [6.361, 9.958, 21.949], [2.37, 6.448, 23.554], [0.009, 1.165, 20.21], [6.311, 6.68, 19.904], [1.251, 6.468, 19.76], [10.206, 1.195, 22.454], [5.732, 3.081, 15.424], [7.612, 9.949, 23.538], [2.633, 6.297, 18.028], [1.115, 9.949, 21.973], [2.222, 8.905, 16.298], [4.955, 7.598, 15.472], [2.37, 2.946, 23.553], [7.639, 5.468, 18.877], [10.203, 4.695, 22.456], [10.379, 6.564, 18.265], [7.611, 6.448, 23.54], [2.37, 9.948, 23.554], [9.088, 9.946, 22.157], [4.997, 8.177, 20.347], [4.077, 4.158, 14.739], [6.363, 2.947, 21.951], [1.813, 2.812, 19.782], [4.911, 10.093, 13.204], [4.516, 9.611, 17.736], [7.611, 2.945, 23.54], [3.519, 8.198, 23.97], [4.95, 4.7, 22.434], [7.118, 5.877, 16.896], [8.873, 8.54, 18.587], [1.116, 2.942, 21.971], [3.834, 2.949, 22.155], [3.591, 7.885, 17.125], [3.988, 4.845, 18.549], [8.464, 2.83, 18.747], [4.949, 8.202, 22.432], [4.951, 1.2, 22.434], [0.526, 3.07, 18.34], [1.075, 8.199, 23.931], [8.757, 4.695, 23.971], [7.699, 8.04, 19.984], [10.204, 8.198, 22.456], [5.322, 6.593, 18.038], [10.426, 8.155, 20.312], [0.074, 9.791, 18.167], [1.075, 1.2, 23.931], [8.761, 1.194, 23.972], [2.446, 4.746, 20.005], [9.089, 6.447, 22.161], [3.518, 4.699, 23.969], [2.504, 0.698, 19.417], [10.232, 1.467, 16.421], [1.582, 4.257, 13.955], [0.245, 7.517, 16.027], [9.218, 1.795, 14.959], [10.375, 8.246, 12.301], [4.335, 6.09, 12.749], [6.536, 2.801, 13.493], [2.68, 0.835, 16.755], [2.508, 8.472, 19.475], [4.829, 1.451, 15.769], [4.498, 5.992, 14.565], [6.299, 0.928, 11.416], [0.759, 1.853, 14.103], [6.283, 2.753, 19.456], [6.231, 5.417, 15.034], [7.338, 4.948, 12.167], [6.086, 9.919, 15.325], [7.701, 2.191, 15.831], [2.891, 6.262, 15.285], [8.752, 0.296, 14.297]]}, "structure_after_r2SCAN": {"cell_angstrom": [10.5, 10.5, 29.0], "elements": "Si Si Si O O Si O Si O O O O O Si O Si O Si O O O Si O O Si O O O O O Si Si Si O Si Si O Si O O O O Si O Si O O O O O Si Si O O O Si Si O O O Si O O Si O O O O O O O O Hf O O O Hf O O O O O O O O O O O Hf Hf O O O O Hf O Hf Hf Hf Hf Hf O O O O Hf O Hf O Hf Hf O O O O Hf O O Hf O Hf Hf Hf O O Hf Hf O Hf Hf O O O O Hf O O O O O O O O O O Sr Sr Mo O O O Sr O O Mo Sr O Sr O O Sr O O O", "tags": "10000010011110101010001000001111110011000001101000111111111011110110100012221221221222211111122111212121121212221121112221122111221221211122122111111111111111111111", "positions_angstrom": [[3.31, 6.707, 11.665], [4.351, 6.326, 8.61], [2.448, 8.462, 7.761], [2.838, 4.144, 5.921], [7.627, 9.33, 5.063], [5.653, 1.527, 7.51], [5.177, 0.702, 8.793], [7.677, 0.293, 5.757], [6.146, 0.677, 6.191], [0.333, 6.167, 14.074], [7.917, 7.527, 11.91], [3.855, 6.478, 10.17], [3.236, 8.198, 12.216], [7.079, 5.138, 5.863], [8.277, 7.625, 16.806], [1.261, 4.443, 6.17], [2.466, 4.025, 9.943], [0.442, 7.311, 6.111], [4.117, 10.021, 10.717], [1.574, 8.473, 6.377], [0.241, 3.421, 5.369], [9.214, 2.897, 5.686], [9.735, 5.699, 11.729], [8.537, 1.519, 5.026], [8.112, 7.9, 5.693], [5.745, 7.101, 8.451], [7.882, 7.853, 7.314], [10.353, 6.924, 7.562], [10.424, 3.43, 10.051], [0.201, 1.238, 11.554], [0.193, 7.371, 9.088], [9.704, 2.108, 10.643], [8.191, 6.05, 11.331], [0.705, 5.988, 9.741], [7.291, 6.694, 8.303], [4.309, 4.074, 6.599], [5.897, 3.996, 17.149], [9.061, 8.646, 11.424], [3.362, 9.729, 8.109], [4.557, 2.524, 6.911], [8.149, 4.062, 5.301], [8.451, 0.153, 7.175], [8.473, 1.536, 8.044], [8.404, 10.049, 11.542], [3.723, 0.228, 9.324], [7.405, 5.312, 7.455], [1.449, 8.394, 9.035], [3.285, 7.091, 7.675], [7.002, 2.208, 8.113], [9.685, 7.836, 5.259], [3.706, 9.74, 12.288], [0.32, 6.606, 12.548], [9.544, 8.151, 9.901], [1.856, 6.088, 12.065], [9.177, 3.301, 13.728], [7.874, 3.452, 12.714], [1.419, 1.371, 12.606], [9.139, 1.2, 9.446], [2.339, 2.623, 12.078], [4.376, 4.826, 8.034], [3.18, 2.723, 10.619], [7.861, 6.147, 9.734], [4.713, 2.659, 10.868], [1.007, 4.438, 9.388], [0.984, 4.418, 7.79], [2.697, 1.434, 9.642], [2.348, 0.056, 12.684], [9.368, 2.627, 7.284], [8.343, 2.572, 11.416], [7.318, 6.586, 5.128], [1.026, 5.926, 5.533], [5.529, 4.662, 5.673], [4.472, 9.827, 19.554], [4.109, 6.354, 22.007], [6.596, 1.108, 23.766], [4.109, 9.854, 22.009], [9.712, 4.478, 18.34], [6.638, 6.354, 21.81], [1.391, 6.35, 21.831], [9.029, 4.811, 16.457], [6.595, 4.605, 23.764], [3.797, 1.1, 23.827], [10.64, 4.814, 20.142], [9.036, 8.102, 23.83], [1.351, 4.601, 23.787], [6.596, 8.11, 23.76], [9.366, 2.847, 22.015], [3.558, 2.888, 18.242], [1.33, 9.734, 19.75], [9.768, 1.145, 18.267], [5.275, 0.949, 20.192], [8.335, 10.296, 18.239], [5.403, 4.777, 20.06], [6.638, 9.861, 21.806], [2.648, 6.351, 23.41], [0.266, 1.077, 20.071], [6.553, 6.584, 19.768], [1.497, 6.374, 19.615], [10.483, 1.099, 22.31], [5.854, 3.002, 15.359], [7.889, 9.852, 23.394], [2.876, 6.218, 17.919], [1.393, 9.852, 21.829], [2.515, 8.862, 16.189], [5.181, 7.531, 15.352], [2.648, 2.85, 23.41], [7.879, 5.361, 18.734], [10.48, 4.599, 22.312], [10.627, 6.488, 18.112], [7.889, 6.352, 23.397], [2.648, 9.851, 23.411], [9.365, 9.85, 22.013], [5.256, 8.082, 20.197], [4.202, 4.102, 14.723], [6.64, 2.85, 21.807], [2.045, 2.731, 19.637], [4.995, 10.058, 13.152], [4.805, 9.524, 17.617], [7.888, 2.848, 23.396], [3.796, 8.101, 23.826], [5.227, 4.604, 22.291], [7.36, 5.782, 16.755], [9.12, 8.436, 18.464], [1.393, 2.845, 21.828], [4.111, 2.852, 22.011], [3.854, 7.81, 17.037], [4.221, 4.753, 18.429], [8.723, 2.741, 18.631], [5.226, 8.105, 22.288], [5.228, 1.104, 22.29], [0.778, 2.979, 18.171], [1.352, 8.103, 23.787], [9.035, 4.598, 23.828], [7.966, 7.914, 19.854], [10.482, 8.102, 22.312], [5.561, 6.498, 17.891], [10.691, 8.067, 20.165], [0.327, 9.706, 18.02], [1.352, 1.103, 23.787], [9.038, 1.098, 23.829], [2.702, 4.65, 19.88], [9.366, 6.351, 22.018], [3.795, 4.603, 23.825], [2.761, 0.622, 19.297], [10.377, 1.366, 16.3], [1.727, 4.21, 14.041], [0.494, 7.584, 15.9], [9.313, 1.746, 14.896], [10.426, 8.176, 12.308], [4.449, 6.011, 12.669], [6.644, 2.709, 13.432], [2.869, 0.769, 16.644], [2.771, 8.402, 19.32], [4.99, 1.356, 15.675], [4.672, 5.926, 14.486], [6.356, 0.892, 11.395], [0.867, 1.831, 14.054], [6.544, 2.669, 19.331], [6.406, 5.325, 14.921], [7.393, 4.886, 12.128], [6.289, 9.847, 15.246], [7.827, 2.158, 15.79], [3.073, 6.246, 15.198], [8.818, 0.247, 14.245]]}, "run_times": ["melt and quench of 2 cells with the learned potential PET-MAD, 64 runs (164 atoms): 2,013 to 4,847 s each on 4 vCPUs (AMD EPYC, Intel Xeon).", "r²SCAN relaxation, 128 runs (164 atoms): 104 to 1,006 s each on 16 vCPUs (AMD EPYC, Intel Xeon).", "HSE06 single point, 4 runs (164 atoms): 482 to 941 s each on 16 vCPUs (AMD EPYC, Intel Xeon)."]}